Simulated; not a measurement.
{"formula": "CaBi", "space_group": "P6_3/mmc", "property": "phonon-limited electrical resistivity", "method": {"name": "Harmonic phonons and their coupling to the electrons by linear response in r²SCAN, without spin–orbit coupling, and then the Boltzmann equation, whose result our own script scales to the converged plasma energy", "program": "dft", "known_error": "In our tests it gave 0.35 to 1.6 times the measured resistivities of 37 compounds, and typically 0.85 times."}, "notes": ["The mesh of phonons stands for a supercell 15 Å wide. The electrons' smearing of 0.4 eV, with which the phonons were calculated, can hide a weak charge-density wave. For the sums over the Fermi surface, the phonons and their coupling were interpolated onto a much denser mesh.", "The resistivity that is given without an axis is the inverse of the conductivity's mean over directions, the mean free path is a mean too, and the plasma energy a root mean square.", "Spin–orbit coupling is left out, which may matter with Bi.", "In our tests on 20 superconductors, λ in r²SCAN was typically 1.5 times the value inferred from experiment."], "caution": "Some of these results are doubtful; see the notes after them.", "values": {"resistivity_300K_microohm_cm": 38, "resistivity_by_axis_300K_microohm_cm": {"a": 140, "c": 16}, "resistivity_rise_300K_percent_per_K": 0.34, "resistivity_77K_microohm_cm": 8.4, "resistivity_of_8nm_wire_along_best_of_three_axes_300K_microohm_cm": 18, "current_weighted_mean_free_path_300K_nm": 7.8, "drude_lifetime_300K_fs": 5.7, "electronic_thermal_conductivity_by_wiedemann_franz_300K_W_per_m_K": 19, "plasma_energy_eV": 4.7, "plasma_energy_by_axis_eV": {"a": 1.6, "c": 7.9}, "root_mean_square_fermi_speed_1e6_m_per_s": 1.07, "states_of_both_spins_at_fermi_level_per_eV_per_atom": 0.26, "electron_phonon_coupling_lambda": 0.4, "transport_electron_phonon_coupling": 0.83, "phonon_energy_below_which_half_of_the_transport_coupling_lies_meV": 6.2, "phonon_energy_below_which_half_of_the_resistivity_at_77K_lies_meV": 5.9}, "structure": {"cell": {"a": 4.895, "c": 6.596}, "sites": [["Ca", "2c", "1/3", "2/3", 0.25], ["Bi", "2a", 0, 0, 0]], "relaxed_in": "r²SCAN+rVV10", "starting_structure": "a calculated one, made by putting other elements into a structure from the Materials Project or the Crystallography Open Database and relaxing it with the learned potential PET-OMat"}, "ground_state": {"method": "r²SCAN+rVV10", "program": "dft", "energy_above_hull_meV_per_atom": 1, "magnetic_order": "none"}, "notes_on_the_results": {"notes": ["A separate calculation in PBEsol, with spin–orbit coupling, gave 18 μΩ cm at 300 K, so either value may be well off.", "The values aren't for the structure given, but for the one to which it relaxes again in r²SCAN without dispersion forces, where its volume is 1.6% larger.", "In μΩ cm, the resistivity is 1207 times the transport coupling, λ_tr, over the square of the plasma energy in eV, times 0.99 for how fully 300 K excites the phonons, and times 0.87 for the rest: the current favours the states that scatter least, and the bands change within kT of the Fermi level. The rise with temperature and the value at 77 K are by Ziman's formula, which at 77 K lay 10 to 80% above the full Boltzmann equation in our tests.", "The wire is a square one along c, the best of three directions at right angles, whose walls scatter every electron diffusely. Wires in other directions may differ: in our two tests on cubic metals, they gave up to 7% more in NiAl, and about twice as much in ReO₃.", "The mean free path isn't scaled to the converged plasma energy, and its convergence with the mesh for the Fermi surface wasn't checked. With an eighth of the points on the mesh for the Fermi surface, the resistivity comes out 11% lower, and changes by up to 13% along single directions, and the wire's differs by 13%. That is usually mostly the coarser mesh's own error, and no error bar. The full mesh's density of states is within 3% of the converged one. There were 2 runs, in which the phonons' mesh, the k-points and the Fermi surface's mesh stood for supercells of the following widths. At 13, 40 and 79 Å, the softest phonons depended much on their interpolation, and λ was 0.33. The run at 15, 30 and 98 Å gave this result. Since another run had very soft or imaginary phonons, the crystal may be nearly unstable, and the result is rougher than usual. At q = (0.5, 0, 0) and q = (0.5, 0, 0.5) in the reciprocal axes of the cell that is given, where a distortion would double the primitive cell, the phonons are merely interpolated, so an instability there could be missed. Correcting the interpolated phonons on a finer mesh of k-points moves λ by an estimated 17%, so it is rougher than usual.", "The remaining notes are on the crystal's structure and ground state.", "Spin–orbit coupling takes the ground state's density of states at the Fermi level from 0.25 to 0.33 per eV per atom."]}, "run_times": {"this_property": ["r²SCAN single point (4 atoms, 100 k-points): 4 s on 4 vCPUs (Intel Xeon 6975P-C).", "r²SCAN relaxation, 2 runs (4 atoms, 5 steps): 8 s (384 k-points) and 13 s (1,960 k-points) on 4 vCPUs (AMD EPYC 9R45).", "r²SCAN DFPT electron–phonon coupling with its ground state, Boltzmann resistivity and Eliashberg equations, 2 runs (4 atoms): 2.9 min (486 k-points, 18-point q-mesh, 3,888-point fine k- and q-mesh) and 3.2 min (6×6×6 k-mesh, 3×3×3 q-mesh, 20×20×20 fine k- and q-mesh) on 16 vCPUs (AMD EPYC).", "Together these used 1.7 vCPU-hours."]}}